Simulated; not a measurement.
{"formula": "Y2Pd2Si", "space_group": "C2/c", "property": "orbital make-up of the electronic states", "method": {"name": "r²SCAN, with Löwdin's projections of the states", "program": "our DFT code", "known_error": "In our tests on 61 crystals, our DFT code and VASP agreed within 0.05 eV on a centre and 1 point on a share nine times in ten, but another choice of orbitals often changes a share by 10 to 60% of itself, and typically moves a centre by 0.1 eV, or by 0.3 for an early metal's d and 0.7 for a metal's p."}, "notes": ["Our DFT code projects the states on free atoms' orbitals, made orthogonal by Löwdin's method, and our own script averages over energy, so counts and shares are approximate.", "A shell's centre is the mean energy of the middle 80% of its filled states, over all its element's atoms, and its marks are the means around their 10% and 90% points. Its count includes its share of the bonds, so a formally empty shell has one too.", "Energies are from the Fermi level, and states are counted down to −12 eV, or −17 for Y 4d and Si 3p. A shell may have gaps between its marks, so its centre is a mean and needn't be a level. Weight in a distant band can pull a mark far out, and the centre too.", "Densities of states are of both spins, and are converged to about 5%, except beside narrow peaks and in dips. Those at the Fermi level are averaged over about 0.1 eV, so beside a steep edge they take in its tail.", "The rest of the states lies in shells that aren't named, such as most elements' outer s, or in no orbital, as between the atoms. Most metals' empty p shells aren't projected on, so their neighbours' counts and shares take in part of that weight.", "The d shell of Y is wide enough to take in part of the neighbours' states, so its weight in the filled states and at the Fermi level can be too high."], "structure": {"cell": {"a": 9.534, "b": 5.906, "c": 7.444, "beta": 108.34}, "sites": [["Y", "8f", 0.1582, 0.1165, 0.1547], ["Pd", "8f", 0.1177, 0.378, 0.4771], ["Si", "4e", 0, 0.6975, 0.25]], "relaxed_in": "r²SCAN", "starting_structure": "a calculated one from the Alexandria database"}, "values": {"filled_shells": {"Y 4d": {"electrons_per_atom": 2.0, "centre_eV": -2.44, "lower_mark_eV": -5.5, "upper_mark_eV": -0.4}, "Pd 4d": {"electrons_per_atom": 9.3, "centre_eV": -3.62, "lower_mark_eV": -4.8, "upper_mark_eV": -2.3}, "Si 3p": {"electrons_per_atom": 3.2, "centre_eV": -2.87, "lower_mark_eV": -5.1, "upper_mark_eV": -0.6}}, "states_at_the_fermi_level_per_eV_per_atom": 0.39, "mean_states_per_eV_per_atom_in_ranges_from_the_fermi_level": {"−1.5 to 0 eV": 0.52, "−0.3 to 0 eV": 0.53, "0 to 0.3 eV": 0.42, "0 to 1.5 eV": 0.66}, "shares_at_the_fermi_level_percent": {"Y 4d": 56, "Si 3p": 14, "Pd 4d": 11, "the rest": 19}, "states_at_the_fermi_level_per_eV_per_atom_of_its_element": {"Y 4d": 0.55, "Pd 4d": 0.1, "Si 3p": 0.27}}, "ground_state": {"method": "r²SCAN", "program": "our DFT code", "energy_above_hull_meV_per_atom": 74, "magnetic_order": "none"}, "notes_on_the_results": {"notes": ["Within 1.5 eV of the Fermi level the density of states, per eV and atom and averaged over about 0.1 eV, is highest (0.88) at +0.60 eV. Within 1.5 eV of the Fermi level it is lowest (0.29) at −0.40 eV."]}, "run_times": {"this_property": ["Our DFT code, r²SCAN single point with density of states (10 atoms, 245 k-points, 1,690-point k-mesh for the density of states): 51 s on 16 vCPUs (Intel Xeon)."]}}